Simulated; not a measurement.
{"material": "amorphous SiO₂/largely crystalline HfO₂ with an oxide layer of 75% Ho and 25% Ge", "family": "dipole layers between amorphous silica and largely crystalline hafnia", "design": {"dopant": "Ho", "codopant": "Ge", "share": 25}, "added_cations_1e14_per_cm2": {"Ge": 1.81, "Ho": 5.44}, "method": "Learned potentials made this structure. NEP89 quenched the two films, and PET-MAD relaxed them, and then, with every mass set to 25 u, melted the middle of the stack at 5000 K, held it at 3200 K for 4.5 ps, cooled it to 1400 K in 9 ps and then to 100 K, and relaxed it. r²SCAN in our DFT code at 500 eV (PAW, Γ point, dipole correction) then relaxed it for up to 12 steps, towards 0.12 eV/Å. Atoms tagged 0 stayed where the potentials put them, and those tagged 2 moved as one body. The undoped stacks' and crystalline oxides' values were calculated beforehand in our DFT code, with the same PAW files. A threshold shift is the vacuum step of a blank, which is the same stack with a layer of HfO₂, less this stack's. The learned potential is poor for open 4f shells, so it melted Y in place of Ho, and only the DFT relaxation tells the two apart. There Ho is trivalent, with its 4f electrons held in the core, so their levels are left out of the gap.", "check_against_measurements": "This method missed its check: for six elements, differences between mean shifts were 0.32 V off, where 0.25 was allowed and predicting no change gives 0.44. That supports a large change's direction, and not its size. The other quantities are unchecked. No measured shift was compared for Ge. No measured shift was compared for Ho.", "limits": "There is no silicon channel, gate metal or fixed charge, and the layer was put at the interface by hand. The potentials have no explicit long-range electrostatics. PET-MAD's energies favour large dipoles more than r²SCAN's do, so it probably exaggerates differences between layers. The slab's free faces can set its gap. The melt's height is fixed by an assumed volume for each oxide, which the added thickness mostly repeats.", "note": "This is one small glass. Its step scatters from glass to glass by 0.6 to 1.2 V, depending on the layer, so only the mean of many is a prediction. A state's shares are as our DFT code divides it among the atoms, and another division would give other shares.", "caution": "Some of these results are doubtful; see the notes after them.", "zero_of_the_shifts": "The blank only adds HfO₂ to HfO₂, which should shift nothing, yet its vacuum step lies 0.26 ± 0.05 V from that of the stack with no layer, for an unknown cause. So the zero of these shifts is unsure by about that much, and those from the blank were mostly more negative than the measured ones.", "threshold_shift_of_all_cells_V": {"mean": -0.332, "standard_error": 0.077, "cells": 127, "mean_from_the_stack_with_no_layer": -0.067}, "r2SCAN": {"vacuum_step_hafnia_less_silica_eV": -1.284, "slab_gap_eV": 4.259, "highest_filled_state_shares": {"O": 0.94, "Si": 0.0, "Hf": 0.05, "Ho": 0.01, "Ge": 0.0}, "lowest_empty_state_shares": {"O": 0.42, "Si": 0.0, "Hf": 0.54, "Ho": 0.0, "Ge": 0.03}, "threshold_shift_V": -0.418, "largest_force_left_eV_per_angstrom": 0.836, "dopants": {"Ge": {"effective_coordination_number": 4.75, "oxygen_bond_angstrom": 1.825, "share_of_its_oxygens_on_Si": 0.1, "share_of_its_oxygens_on_Hf": 0.9}, "Ho": {"effective_coordination_number": 4.97, "oxygen_bond_angstrom": 2.231, "share_of_its_oxygens_on_Si": 0.39, "share_of_its_oxygens_on_Hf": 0.7}}, "Si_O_Si_bridges": 42, "oxygens_on_one_Si": 12, "O_O_bonds": 0}, "structure_from_the_learned_potentials": {"cell_angstrom": [10.5, 10.5, 29.0], "elements": "O O O O O Si Si Si Si O Si Si O O O O O O O O Si Si O O Si Si O O O O Si O O Si Si O O Si O O Si Si Si Si O Si O O O O O O Si Si O O O Si O O O O O Si O O O O O Si O O Hf O Hf Hf Hf Hf O O O O O O O O O O O Hf O O O O O O O O O O O O O O Hf Hf Hf O O O O O Hf Hf Hf O O O O O Hf Hf Hf Hf Hf Hf O Hf O Hf Hf O O O O O Hf Hf O O Hf O O O Ho O Ge Ho O O Ho O O O O O Ho Ge O Ho O O O O Ho", "tags": "011010011110010011100101011000111100001111111011100001110000000000111001221111211121211221222121121212211212212121211212122122221122111121222112111111111111111111111", "positions_angstrom": [[1.5, 6.109, 8.543], [10.479, 1.68, 11.536], [9.425, 9.708, 11.72], [9.453, 1.032, 5.216], [5.302, 5.22, 12.113], [4.208, 8.184, 6.221], [9.647, 2.476, 6.011], [6.391, 6.216, 11.474], [0.328, 8.879, 11.428], [3.888, 9.382, 10.634], [7.483, 4.201, 9.548], [3.072, 6.487, 8.41], [7.533, 4.379, 7.912], [10.243, 5.19, 12.451], [8.498, 3.562, 5.598], [2.8, 2.696, 7.535], [2.093, 1.581, 9.747], [1.06, 3.856, 10.725], [6.986, 1.924, 15.261], [9.347, 2.106, 7.574], [7.524, 4.675, 6.326], [10.137, 4.687, 10.906], [7.769, 8.031, 7.655], [5.634, 7.625, 11.304], [6.704, 9.218, 7.685], [0.196, 6.982, 8.929], [1.842, 3.169, 16.28], [3.265, 4.152, 5.451], [8.193, 6.123, 5.942], [9.105, 8.671, 5.415], [1.431, 2.27, 11.082], [5.666, 2.76, 12.672], [9.021, 0.637, 9.691], [6.436, 2.04, 11.434], [9.963, 10.041, 5.728], [0.976, 9.902, 5.208], [5.645, 8.907, 6.5], [2.952, 1.328, 8.4], [5.589, 0.714, 11.033], [2.427, 2.054, 12.312], [5.542, 1.306, 15.71], [4.031, 7.805, 11.091], [9.192, 0.761, 11.278], [5.149, 4.184, 13.345], [9.915, 5.968, 9.905], [2.338, 2.895, 5.979], [7.883, 1.46, 11.929], [3.57, 6.76, 9.926], [6.884, 5.617, 10.054], [3.351, 7.867, 7.574], [0.69, 3.065, 5.846], [9.98, 10.101, 7.35], [4.397, 5.188, 6.089], [4.996, 10.285, 9.855], [5.963, 9.228, 9.121], [8.938, 0.11, 16.522], [5.934, 4.643, 5.886], [2.359, 10.478, 5.823], [3.961, 5.355, 7.657], [3.424, 9.337, 5.401], [2.252, 0.192, 7.455], [2.692, 1.472, 5.228], [4.458, 0.77, 8.664], [8.807, 7.499, 6.548], [10.143, 7.243, 7.411], [4.354, 6.725, 5.474], [0.401, 8.302, 9.871], [8.863, 3.821, 10.357], [6.533, 2.978, 10.093], [9.003, 0.622, 8.131], [7.481, 0.161, 7.702], [0.315, 7.679, 12.553], [3.952, 5.0, 23.363], [5.102, 3.249, 23.788], [8.29, 8.495, 19.705], [5.446, 10.31, 18.452], [7.778, 8.736, 16.284], [9.159, 6.958, 13.473], [10.352, 3.258, 23.792], [1.855, 10.202, 20.078], [6.698, 6.981, 16.516], [1.471, 3.404, 20.015], [2.66, 3.256, 23.739], [4.242, 1.032, 14.788], [5.422, 5.0, 21.974], [1.211, 1.543, 18.106], [9.285, 6.844, 19.89], [5.421, 8.502, 21.972], [10.348, 10.258, 23.787], [2.694, 1.359, 16.303], [7.906, 10.256, 23.737], [7.948, 8.506, 21.78], [5.423, 1.503, 21.969], [4.791, 1.475, 19.406], [2.657, 10.253, 23.734], [9.353, 10.294, 19.477], [3.876, 6.411, 19.557], [2.701, 1.508, 21.779], [4.817, 5.09, 17.532], [2.699, 8.507, 21.775], [5.992, 4.531, 14.681], [5.099, 10.252, 23.784], [5.097, 6.75, 23.787], [7.088, 4.81, 18.213], [5.634, 6.789, 18.385], [1.287, 10.258, 22.261], [2.751, 1.547, 19.613], [7.95, 5.004, 21.782], [10.348, 6.755, 23.788], [1.542, 6.572, 20.203], [7.905, 6.759, 23.738], [8.342, 8.484, 14.447], [6.541, 3.252, 22.262], [8.209, 1.5, 19.786], [1.29, 3.259, 22.264], [3.37, 0.304, 17.87], [6.748, 6.75, 20.058], [7.952, 1.508, 21.781], [6.773, 10.35, 20.152], [7.909, 3.256, 23.739], [5.516, 3.35, 18.57], [3.95, 8.501, 23.36], [9.2, 8.505, 23.365], [8.479, 5.03, 19.64], [6.536, 6.752, 22.263], [9.203, 5.005, 23.366], [2.656, 6.757, 23.73], [3.955, 1.502, 23.363], [3.799, 3.649, 19.554], [0.465, 3.503, 17.984], [6.538, 10.254, 22.262], [0.171, 8.507, 21.975], [9.377, 6.032, 15.206], [9.407, 3.077, 19.444], [9.384, 8.241, 17.386], [4.494, 8.582, 18.763], [9.204, 1.507, 23.366], [2.663, 8.205, 19.606], [0.173, 1.511, 21.976], [2.701, 5.002, 21.778], [1.286, 6.756, 22.259], [9.739, 5.14, 17.951], [1.519, 9.852, 11.739], [0.171, 5.006, 21.973], [0.309, 10.01, 17.796], [7.168, 1.696, 18.014], [2.64, 5.067, 19.755], [7.636, 5.009, 16.021], [5.969, 10.357, 16.418], [9.268, 3.034, 16.537], [2.716, 0.164, 13.199], [1.666, 0.155, 15.242], [1.896, 5.066, 18.022], [3.19, 7.528, 12.423], [1.58, 8.265, 17.956], [6.841, 3.205, 20.177], [3.333, 4.743, 15.989], [8.228, 1.672, 16.503], [7.632, 6.367, 12.469], [1.952, 5.892, 13.084], [1.88, 6.172, 15.223], [4.822, 2.394, 16.758], [3.572, 4.366, 13.782], [6.916, 8.737, 18.257], [0.446, 6.636, 16.904]]}, "structure_after_r2SCAN": {"cell_angstrom": [10.5, 10.5, 29.0], "elements": "O O O O O Si Si Si Si O Si Si O O O O O O O O Si Si O O Si Si O O O O Si O O Si Si O O Si O O Si Si Si Si O Si O O O O O O Si Si O O O Si O O O O O Si O O O O O Si O O Hf O Hf Hf Hf Hf O O O O O O O O O O O Hf O O O O O O O O O O O O O O Hf Hf Hf O O O O O Hf Hf Hf O O O O O Hf Hf Hf Hf Hf Hf O Hf O Hf Hf O O O O O Hf Hf O O Hf O O O Ho O Ge Ho O O Ho O O O O O Ho Ge O Ho O O O O Ho", "tags": "011010011110010011100101011000111100001111111011100001110000000000111001221111211121211221222121121212211212212121211212122122221122111121222112111111111111111111111", "positions_angstrom": [[1.5, 6.109, 8.543], [10.507, 1.631, 11.589], [9.321, 9.702, 11.702], [9.453, 1.032, 5.216], [5.013, 5.032, 11.691], [4.208, 8.184, 6.221], [9.647, 2.476, 6.011], [6.312, 5.988, 11.495], [0.165, 8.822, 11.358], [3.962, 9.372, 10.723], [7.561, 4.131, 9.514], [3.072, 6.487, 8.41], [7.533, 4.379, 7.912], [10.181, 5.035, 12.314], [8.498, 3.562, 5.598], [2.8, 2.696, 7.535], [2.086, 1.499, 9.727], [1.165, 3.711, 10.752], [7.227, 1.782, 14.796], [9.347, 2.106, 7.574], [7.524, 4.675, 6.326], [10.211, 4.491, 10.786], [7.769, 8.031, 7.655], [5.688, 7.475, 11.359], [6.704, 9.218, 7.685], [0.153, 6.917, 8.907], [2.158, 2.883, 15.857], [3.265, 4.152, 5.451], [8.193, 6.123, 5.942], [9.105, 8.671, 5.415], [1.504, 2.099, 11.13], [5.494, 2.632, 12.426], [9.042, 0.658, 9.691], [6.47, 1.978, 11.313], [9.963, 10.041, 5.728], [0.976, 9.902, 5.208], [5.645, 8.907, 6.5], [2.952, 1.328, 8.4], [5.781, 0.581, 10.916], [2.544, 1.69, 12.266], [5.811, 1.046, 15.213], [4.1, 7.764, 11.112], [9.197, 0.767, 11.282], [4.771, 4.003, 12.922], [9.963, 5.792, 9.823], [2.338, 2.895, 5.979], [7.915, 1.541, 11.915], [3.557, 6.78, 9.938], [7.091, 5.552, 10.145], [3.351, 7.867, 7.574], [0.69, 3.065, 5.846], [9.98, 10.101, 7.35], [4.397, 5.188, 6.089], [5.011, 10.244, 9.808], [5.904, 9.131, 9.08], [9.105, -0.21, 15.835], [5.934, 4.643, 5.886], [2.359, 10.478, 5.823], [3.961, 5.355, 7.657], [3.424, 9.337, 5.401], [2.252, 0.192, 7.455], [2.692, 1.472, 5.228], [4.458, 0.77, 8.664], [8.807, 7.499, 6.548], [10.143, 7.243, 7.411], [4.354, 6.725, 5.474], [0.157, 8.248, 9.814], [8.956, 3.629, 10.208], [6.559, 2.937, 9.997], [9.003, 0.622, 8.131], [7.481, 0.161, 7.702], [0.193, 7.556, 12.397], [4.291, 4.674, 22.845], [5.441, 2.923, 23.269], [8.627, 8.217, 19.122], [5.725, 10.046, 17.974], [7.882, 8.521, 15.793], [9.072, 6.619, 13.252], [10.691, 2.933, 23.273], [2.211, 9.907, 19.621], [6.581, 6.875, 15.981], [1.804, 3.058, 19.526], [2.999, 2.931, 23.22], [4.508, 0.685, 14.328], [5.762, 4.674, 21.456], [1.555, 1.18, 17.618], [9.535, 6.53, 19.27], [5.76, 8.176, 21.453], [10.688, 9.932, 23.268], [2.985, 1.082, 15.857], [8.246, 9.93, 23.219], [8.288, 8.18, 21.262], [5.762, 1.177, 21.45], [5.115, 1.2, 18.955], [2.996, 9.928, 23.216], [9.671, 10.024, 18.839], [4.114, 6.147, 19.049], [3.04, 1.183, 21.261], [5.147, 4.846, 16.987], [3.038, 8.181, 21.256], [5.498, 4.374, 14.298], [5.438, 9.926, 23.266], [5.436, 6.424, 23.268], [7.437, 4.393, 17.547], [5.796, 6.599, 17.96], [1.626, 9.932, 21.743], [3.073, 1.239, 19.125], [8.289, 4.678, 21.264], [10.687, 6.429, 23.269], [1.804, 6.27, 19.692], [8.244, 6.433, 23.219], [8.205, 8.257, 13.905], [6.88, 2.927, 21.744], [8.534, 1.166, 19.267], [1.63, 2.933, 21.745], [3.728, 0.038, 17.385], [7.025, 6.365, 19.522], [8.291, 1.182, 21.262], [7.088, 10.038, 19.644], [8.248, 2.93, 23.22], [5.819, 3.07, 18.043], [4.289, 8.176, 22.842], [9.539, 8.179, 22.847], [8.701, 4.673, 19.092], [6.876, 6.426, 21.744], [9.542, 4.679, 22.848], [2.995, 6.431, 23.212], [4.294, 1.176, 22.844], [4.099, 3.382, 18.994], [0.766, 3.133, 17.53], [6.877, 9.928, 21.743], [0.51, 8.181, 21.457], [9.224, 5.876, 15.025], [9.718, 2.729, 19.021], [9.496, 8.025, 16.914], [4.69, 8.352, 18.306], [9.543, 1.182, 22.848], [2.847, 7.96, 19.086], [0.512, 1.185, 21.457], [3.04, 4.676, 21.259], [1.625, 6.43, 21.74], [10.056, 4.725, 17.581], [1.403, 9.739, 11.569], [0.51, 4.68, 21.455], [0.502, 9.781, 16.983], [7.48, 1.383, 17.5], [2.921, 4.771, 19.261], [7.209, 4.934, 15.433], [6.274, 10.104, 15.919], [9.812, 2.495, 16.109], [2.923, -0.312, 12.879], [1.892, -0.231, 14.959], [2.161, 4.8, 17.56], [3.219, 7.614, 12.449], [1.694, 8.033, 17.481], [7.151, 2.945, 19.642], [3.361, 4.625, 15.6], [8.514, 1.41, 15.983], [7.317, 5.795, 12.763], [1.874, 5.898, 12.832], [1.813, 6.017, 14.913], [5.103, 2.082, 16.29], [3.215, 4.227, 13.298], [7.109, 8.42, 17.793], [0.466, 6.369, 16.64]]}, "notes_on_the_results": {"known_limit": "Where our DFT code holds a lanthanide's 4f shell in the core, it uses pslibrary's PAW files with an added f projector. That projector was set by agreement with VASP, so a repeat in VASP isn't wholly independent. "}, "run_times": ["melt and quench of 2 cells with the learned potential PET-MAD, 64 runs (165 atoms): 2,125 to 6,753 s each on 4 vCPUs (AMD EPYC, Intel Xeon).", "r²SCAN relaxation in our DFT code, 128 runs (165 atoms): 125 to 867 s each on 16 vCPUs (AMD EPYC, Intel Xeon).", "HSE06 single point in our DFT code, 4 runs (165 atoms): 452 to 1,089 s each on 16 vCPUs (AMD EPYC, Intel Xeon)."]}